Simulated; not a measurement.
{"formula": "BaZr(BO3)2", "space_group": "R-3c", "property": "Seebeck coefficient against doping and temperature", "of": {"carriers": "holes"}, "method": {"name": "Boltzmann equation at a constant relaxation time, on HSE06's bands with spin–orbit coupling, as our own script fitted them to its levels and r²SCAN's", "program": "The DFT code and BoltzTraP2 26.3.1", "known_error": "In our only tests with gaps over 1 eV in r²SCAN, on three oxides and TiCoSb, whose gaps reach 2.2 eV, it fell short of all 14 measured coefficients, typically by a third. Our checks add no k-points between the lines that a note describes, so a value can occasionally be off by several times what they show, above all where many bands cross near an edge, as in a supercell."}, "notes": ["Each mass is that of one parabolic band with as many holes and the same conductivity or Seebeck coefficient.", "The values without an axis are for grains of all orientations side by side.", "While one sign of carrier conducts, the coefficient depends on how the relaxation time changes with energy, and not on its length. The second set of values has scattering in proportion to the density of states, which in doped crystals missed measurements by more, nearly always falling short, and sometimes had the wrong sign.", "Doping only moves the Fermi level in the static crystal's bands, which is crude at 10²¹ per cm³. Phonon drag and polarons are left out, and whether the crystal can be so doped or so heated isn't calculated.", "The remaining notes are on the crystal's structure and ground state.", "The gap in r²SCAN is typically 20 to 30% too narrow, by our tests."], "caution": "Some of these results are doubtful; see the notes after them.", "values": {"net_doping_per_cm3": [1e+18, 1e+19, 1e+20, 1e+21], "seebeck_coefficient_microvolt_per_K": {"300 K": [647, 449, 254, 88], "600 K": [728, 530, 333, 146], "900 K": [774, 576, 378, 186]}, "seebeck_coefficient_with_scattering_by_density_of_states_microvolt_per_K": {"300 K": [606, 409, 216, 62], "600 K": [684, 486, 290, 105], "900 K": [725, 527, 329, 136]}, "seebeck_coefficient_by_axis_microvolt_per_K": {"a": {"300 K": [652, 454, 260, 91], "600 K": [734, 535, 338, 150], "900 K": [778, 580, 382, 190]}, "c": {"300 K": [622, 424, 228, null], "600 K": [697, 499, 302, null], "900 K": [null, null, null, null]}}, "conductivity_over_relaxation_time_1e18_per_ohm_m_s": {"300 K": [0.0092, 0.092, 0.92, 9.2], "600 K": [0.0089, 0.089, 0.89, 8.5], "900 K": [0.008, 0.08, 0.8, 7.5]}, "conductivity_over_relaxation_time_by_axis_1e18_per_ohm_m_s": {"a": {"300 K": [0.011, 0.11, 1.1, 12], "600 K": [0.011, 0.11, 1.1, 11], "900 K": [0.011, 0.11, 1.0, 10]}, "c": {"300 K": [0.005, 0.049, 0.48, null], "600 K": [0.0038, 0.038, 0.37, null], "900 K": [null, null, null, null]}}, "fermi_level_below_the_valence_band_top_eV": {"300 K": [-0.13, -0.07, 0.0, 0.11], "600 K": [-0.31, -0.19, -0.07, 0.08], "900 K": [-0.52, -0.34, -0.16, 0.05]}, "conductivity_mass_in_electron_masses": {"300 K": [3.1, 3.1, 3.0, 3.1], "600 K": [3.2, 3.2, 3.2, 3.3], "900 K": [3.5, 3.5, 3.5, 3.8]}, "seebeck_mass_in_electron_masses": {"300 K": [3.3, 3.3, 3.3, 3.1], "600 K": [3.1, 3.1, 3.1, 2.9], "900 K": [2.9, 2.9, 2.9, 2.8]}, "highest_power_factor_over_relaxation_time_1e10_W_per_m_K2_s": {"300 K": 8.0, "600 K": 18, "900 K": 26}, "doping_at_that_power_factor_per_cm3": {"300 K": 4e+20, "600 K": 9e+20, "900 K": 1e+21}, "seebeck_coefficient_at_that_power_factor_microvolt_per_K": {"300 K": 139, "600 K": 158, "900 K": 186}, "gap_of_these_bands_eV": 6.04}, "structure": {"cell": {"a": 5.173, "c": 34.048}, "sites": [["Ba", "6a", 0, 0, 0.25], ["Zr", "6b", 0, 0, 0], ["B", "12c", 0, 0, 0.1309], ["O", "36f", 0.0347, 0.459, 0.2968]], "relaxed_in": "r²SCAN", "starting_structure": "a measured one from the Crystallography Open Database"}, "ground_state": {"method": "r²SCAN", "program": "dft", "energy_above_hull_meV_per_atom": 0, "magnetic_order": "none"}, "notes_on_the_results": {"notes": ["The bands are r²SCAN's, corrected by a fit to HSE06's own levels at 34 k-points. Near the edges the fit misses a point that is left out of it by about 1 meV, on average.", "The bands have a gap of 6.04 eV, against a gap of 4.86 eV in r²SCAN with spin–orbit coupling.", "Within 0.3 eV of their top, the valence bands have maxima at Γ (one valley), at the zone-boundary point k = (0, 0, 1.5) (one valley, 0.05 eV lower) and at Γ (one valley, 0.24 eV lower). Here k is in the reciprocal axes of the conventional cell. Valleys with a barrier of under 15 meV between them count as one. Where two bands cross, the interpolation can make the crossing look like a valley.", "The sums count the calculated bands' states within 1.2 eV of the band edges, with BoltzTraP2's limit on the Fermi function's argument (fd._FD_XMAX) set to 60. For the second set, our script finds the mean squared velocity at each energy in bins of 0.005 meV, on up to eight randomly shifted k-meshes.", "BoltzTraP2 interpolated the bands from 116 k-points that symmetry leaves distinct, and misses further points near the edges by about 1 meV. The crystal's lattice planes lie up to 11.3 Å apart, so each k-point near a band edge was put on a line of 16 across the zone, at right angles to those planes. As a check, the sums were repeated with lines of half as many, and with a Fourier series that is smoother from one line to the next, each time with other random shifts. That changes the given tables of Seebeck coefficients and conductivities by 5% or less, with a coefficient's size taken as at least 86 μV/K and at most 500. Any that it changes by over 5%, or doesn't give, is null, as is an axis's coefficient wherever its conductivity is. So is any mass or power factor that rests on one, or itself changes by over 10%, or whose best doping isn't settled.", "The highest power factor is sought among the dopings of 10¹⁷ to 10²¹ per cm³ that give the coefficient the carriers' own sign, and leave the Fermi level within 0.5 eV of the gap. At 900 K it is still rising at one of those limits."]}, "run_times": {"this_property": ["r²SCAN+SOC single point with band energies, 4 runs (20 atoms, 49 k-points): from 9 s (bands at 4 k-points) to 70 s (bands at 84 k-points) on 16 vCPUs, summing to 2.0 min.", "Gaussian-process model of a hybrid's correction to the bands, 3 runs: 1 s each on 4 vCPUs (Intel Xeon), summing to 3 s.", "HSE06+SOC single point with band energies, 2 runs (20 atoms, 16 k-points, light settings): 2.4 min (bands at 12 k-points) and 3.2 min (bands at 18 k-points) on 16 vCPUs (AMD EPYC).", "BoltzTraP2, band interpolation and Boltzmann transport, 3 runs (20 atoms, 20 bands): from 62 s (60 irreducible k-points) to 81 s (116 irreducible k-points) on 4 vCPUs (AMD EPYC), summing to 3.6 min.", "BoltzTraP2, band interpolation and search for valleys (20 atoms, 20 bands, 38 irreducible k-points): 5 s on 4 vCPUs (AMD EPYC).", "Together these used 2.3 vCPU-hours."]}}